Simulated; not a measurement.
{"formula": "Pb2UO2(PO4)2", "space_group": "P-1", "property": "Bader charges", "method": {"name": "r²SCAN, with Bader's analysis of the density", "program": "our DFT code", "known_error": "In our tests on over 100 crystals, our DFT code's and VASP's mean charges of an element differed by 0.01 e in the median, and by about 0.3 e at most, in perchlorates, where our DFT code's match a calculation with all the electrons."}, "notes": ["Sites are numbered by element in the order of the structure's list, and are given only where an element's atoms differ by 0.05 e or more.", "A Bader charge is not an oxidation state: in a salt it's usually smaller, and in an alloy it also counts how the atoms share the space.", "Our own script averages the atoms' charges, and gives any maximum of the density on a bond between two like atoms of a non-metal or metalloid to those atoms.", "The values leave out spin–orbit coupling.", "The remaining notes are on the crystal's structure and ground state.", "Where empty 5f levels set the gap, that in r²SCAN can be far narrower than a hybrid functional's, and we haven't tested it against measurement.", "With spin–orbit coupling a gap in r²SCAN is usually too narrow, so it needn't be nearer the real one than the gap without."], "structure": {"cell": {"a": 6.682, "b": 6.873, "c": 10.485, "alpha": 86.09, "beta": 78.15, "gamma": 81.61}, "sites": [["Pb", "2i", 0.233, 0.45, 0.2274], ["Pb", "2i", 0.2259, 0.7993, 0.548], ["U", "2i", 0.3856, 0.1164, 0.8395], ["P", "2i", 0.1329, 0.9663, 0.1823], ["P", "2i", 0.2208, 0.3165, 0.5501], ["O", "2i", 0.0345, 0.1399, 0.851], ["O", "2i", 0.0436, 0.1601, 0.2475], ["O", "2i", 0.0923, 0.1637, 0.5205], ["O", "2i", 0.0876, 0.4829, 0.6329], ["O", "2i", 0.2651, 0.8273, 0.2659], ["O", "2i", 0.2993, 0.0046, 0.0587], ["O", "2i", 0.3371, 0.413, 0.425], ["O", "2i", 0.3569, 0.3631, 0.8921], ["O", "2i", 0.3811, 0.2048, 0.6258], ["O", "2i", 0.4272, 0.8662, 0.7881]], "relaxed_in": "r²SCAN", "starting_structure": "a measured one from the Crystallography Open Database"}, "values": {"mean_charges_e": {"Pb": 1.54, "U": 3.1, "P": 3.87, "O": -1.39}, "charges_of_unlike_sites_e": {"O1": -1.49, "O2": -1.52, "O3": -1.52, "O4": -1.51, "O5": -1.49, "O6": -1.49, "O7": -1.51, "O8": -0.94, "O9": -1.49, "O10": -0.96}, "mean_basin_volumes_Å3": {"Pb": 23.5, "U": 14.5, "P": 2.8, "O": 15.7}}, "ground_state": {"method": "r²SCAN", "program": "our DFT code", "energy_above_hull_meV_per_atom": 0, "magnetic_order": "none"}, "notes_on_the_results": {"notes": ["The basins leave out 4% of the cell, where the density is under 0.001 electrons per bohr³."]}, "run_times": {"this_property": ["Our DFT code, r²SCAN single point with Bader charges (30 atoms, 90 k-points): 36 s on 16 vCPUs (AMD EPYC)."]}}